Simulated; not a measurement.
{"formula": "HgCl2·H2O", "space_group": "Cmc2_1", "property": "spin–orbit splittings at the band edges", "method": {"name": "r²SCAN with spin–orbit coupling", "program": "dft", "known_error": "In our tests on 11 semiconductors with no atom heavier than tellurium, r²SCAN's split-off energies were typically 5% under the measured ones (in Carrier and Wei, arXiv:cond-mat/0403409), while its gaps are usually too narrow, and its spin splittings have had only one test against measurement (Sakano et al., arXiv:1205.3005)."}, "notes": ["The bands, and so the gap, were made self-consistent with spin–orbit coupling, with no atom moved.", "Coordinates of k are in the reciprocal axes of the conventional cell.", "The remaining notes are on the crystal's structure and ground state.", "The gap in r²SCAN+rVV10 is typically 20 to 30% too narrow, by our tests."], "caution": "The crystal's structure or ground state is in some doubt; see the notes after the results.", "values": {"r²SCAN_gap_without_the_coupling_eV": 2.3, "r²SCAN_gap_with_the_coupling_eV": 2.27, "valence_top_at": "near k = (0.92, 0, 0)", "conduction_bottom_at": "Γ", "valence_spin_splitting_meV": 5, "valence_spin_splitting_coefficient_α_eV_Å": "under 0.05", "conduction_spin_splitting_meV": 0, "conduction_spin_splitting_coefficient_α_eV_Å": "under 0.05"}, "structure": {"cell": {"a": 8.712, "b": 6.984, "c": 7.055}, "sites": [["Hg", "4a", 0, 0.0925, 0], ["O", "4a", 0, 0.4266, 0.0498], ["H", "8b", 0.0892, 0.4547, 0.1288], ["Cl", "8b", 0.1999, -0.065, 0.7811]], "relaxed_in": "r²SCAN+rVV10", "starting_structure": "a calculated one from the Alexandria database"}, "ground_state": {"method": "r²SCAN+rVV10", "program": "dft", "energy_above_hull_meV_per_atom": 80, "magnetic_order": "none"}, "notes_on_the_results": {"notes": ["Without the coupling, neither edge is a threefold level that lies clear of the other bands, so no split-off energy is given.", "Spins at the valence edge: the band's two branches lie 4.6 meV apart. The edge lies 0.060 Å⁻¹ from the zone-boundary point k = (1, 0, 0), where time reversal makes them meet, and 1.7 meV higher than the band there. Near that point they have no splitting that is linear in k, or one with a coefficient under 0.05 eV Å. The fit gives about 0.038, which is too small to be resolved here.", "Spins at the conduction edge: the band's two branches lie within 1 meV of each other. Near Γ they have no splitting that is linear in k, or one with a coefficient under 0.05 eV Å. The fit gives about 0.021, which is too small to be resolved here.", "The remaining notes are on the crystal's structure and ground state.", "The crystal's relaxation moved far from the starting structure."]}, "run_times": {"this_property": ["r²SCAN single point, 2 runs (12 atoms): 10 s (48 k-points) and 27 s (192 k-points) on 4 vCPUs (Intel Xeon).", "r²SCAN single point with band energies, 2 runs (12 atoms, 48 k-points): 15 s (bands at 14 k-points) and 30 s (bands at 70 k-points) on 4 vCPUs (Intel Xeon).", "r²SCAN+SOC single point with band energies (12 atoms, 48 k-points, with a search for the band edges over many further k-points): 34 s on 16 vCPUs (Intel Xeon).", "Together these used 15 vCPU-minutes."]}}